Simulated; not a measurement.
{"material": "Fd-3m SrPd₂(110) on P-62m TaN(10-11)", "family": "joints between two conductors", "design": {"substrate": "TaN", "film": "SrPd2", "fit": 1}, "method": "One abrupt interface between two stoichiometric slabs in vacuum, at 0 K, with the film strained to the substrate. Indices are on the axes of each space group's standard setting. Each crystal was relaxed beforehand in r²SCAN+rVV10 in VASP. The learned potential PET-MAD ranked its faces and endings, and with D3 chose the arrangement, and but for magnetic metals and some other magnets set the film's thinning and inner displacements and each slab's far face, which DFT holds as they are. r²SCAN+rVV10 in our DFT code (PAW, 480 eV, dipole correction) relaxed up to 6 Å on each side of the interface, and the same atoms of each slab alone, for up to three pairs of endings. The values are those of the pair with the highest work of separation less the cost of its two cuts, which is the potential's less what the bare slabs gain in DFT.", "check_against_measurements": {"summary": "The works were compared with published values for 30 pairs. The 6 pairs of solid elements, whose values rest on estimated surface energies, were 0.27 J/m² off (root mean square), but the 24 of a metal on a carbide, nitride or boride, mostly measured as liquid drops and then raised by 28% (the median by which the solid metals' calculated surface energies exceed their liquids' measured surface tensions), were 1.3 J/m² too high on average, and their differences hardly beat predicting none (1.15 against 1.26 J/m²). The work functions of 41 faces, nearly all of elements, were 0.31 eV off, and 0.11 eV too low on average. Works between other compounds, and the distance, are unchecked. About a fifth of the library was added after this comparison: most of its magnets, ordered alloys and semimetals, every crystal of over 24 atoms, and those with Pr, Nd or a noble gas.", "properties": {"work of separation": {"bar": "missed, with an error in a change of 1.18 J/m², against a bar of 0.45 and 1.44 for predicting no change", "least_change_taken_as_resolved": "1.45 J/m²"}, "contact potential": {"bar": "missed, with an error in a change of 0.41 eV, against a bar of 0.30 and 0.82 for predicting no change", "least_change_taken_as_resolved": "0.45 eV"}}}, "warnings": ["Nothing tests how far the two crystals would react in time, or whether this interface could be grown. Other faces, endings or oxygen contents can give very different values."], "caution": "Some of these results are doubtful; see the notes after them.", "substrate": {"formula": "TaN", "space_group": "P-62m", "lattice_lengths_A": [5.193, 5.193, 2.905], "face": "(10-11)", "cells_in_the_ending": 1, "outer_planes_before_relaxing": "N, Ta at 0.6 Å, TaN at 1.0 Å, Ta at 1.4 Å", "on_the_relaxed_bare_face": "each element's outermost atom lies at a depth of 0.0 Å for N and 0.6 Å for Ta", "bare_work_function_eV": 4.09}, "film": {"formula": "SrPd2", "space_group": "Fd-3m", "lattice_lengths_A": [7.834, 7.834, 7.834], "face": "(110)", "cells_in_the_ending": 1, "outer_planes_before_relaxing": "Pd₂, Sr₂Pd₂ at 1.4 Å, Pd₂ at 2.8 Å", "on_the_relaxed_bare_face": "each element's outermost atom lies at a depth of 0.0 Å for Pd and 0.9 Å for Sr", "note": "The lattice lengths are the unstrained crystal's, and the bare levels the strained film's.", "bare_work_function_eV": 3.86}, "fit": "2 cells of SrPd₂(110) on 3 of TaN(10-11), with [1-12] along [1-10-1], in 83.4 Å² and 150 atoms; the film is strained by −0.6% and −3.4% in the plane and +2.0% along its normal", "values": {"work_of_separation_J_per_m2": 2.61, "shortest_distance_across_A": 2.07, "contact_potential_eV": -0.23}, "standard_errors": {}, "definitions": {"work_of_separation_J_per_m2": "The energy to part the interface into two relaxed slabs, with the film still strained.", "shortest_distance_across_A": "The shortest distance between an atom of the substrate and one of the film.", "contact_potential_eV": "The film's work function less the substrate's, on the bare faces that join."}, "search": ["the learned potential PET-MAD, with D3's dispersion, relaxed 32 placings of 3 pairs of endings, and has a work of separation of 2.62 J/m² for this one", "TaN ends, before relaxing and in one cell of its face, in N, Ta at 0.6 Å, TaN at 1.0 Å, Ta at 1.4 Å", "SrPd₂ ends, before relaxing and in one cell of its face, in Pd₂, Sr₂Pd₂ at 1.4 Å, Pd₂ at 2.8 Å"], "other_endings": ["in the same DFT with SrPd₂ ending in Pd, Sr₂Pd₂ at 1.4 Å, Pd₂ at 2.8 Å (the cut goes through a plane of Pd₂, and leaves it partly filled, with Pd), which ranks 0.21 J/m² behind: contact potential −1.20 eV and work of separation 2.35 J/m², with a bare work function of 2.89 eV for SrPd₂ and Pd–N nearest across (its joined cell's furthest atom, of Pd, moved 2.11 Å; less sure, for a rearranged joined cell and a rearranged bare slab)", "in the same DFT with SrPd₂ ending in Sr₂Pd₂, Pd₂ at 1.4 Å, Sr₂Pd₂ at 2.8 Å, which ranks 0.60 J/m² behind: contact potential −1.24 eV and work of separation 2.00 J/m², with a bare work function of 2.85 eV for SrPd₂ and Pd–N nearest across (its joined cell's furthest atom, of Pd, moved 1.53 Å; less sure, for a rearranged joined cell)"], "bonding": "shortest distance across 2.07 Å (Pd–N, the film's atom first); contacts within 1.17 times their covalent radii and 0.7 Å of both atoms' shortest: Pd–N 3.6 per nm² at 2.07–2.44 Å, Pd–Ta 14.4 per nm² at 2.53–3.32 Å, Sr–N 3.6 per nm² at 2.64–2.77 Å, Sr–Ta 3.6 per nm² at 3.34–3.75 Å", "structure": {"cell_A": [[7.789, 5.354, 0.0], [-7.789, 5.354, 0.0], [0.0, 0.0, 40.32]], "symbols": "N Ta Ta N Ta N N Ta Ta N Ta N N Ta Ta N Ta N N Ta Ta N Ta N N Ta Ta N Ta N N Ta Ta N Ta N N Ta Ta N Ta N N Ta Ta N Ta N N Ta Ta N Ta N N Ta Ta N Ta N N Ta Ta N Ta N N Ta Ta N Ta N N Ta Ta N Ta N N Ta Ta N Ta N N Ta Ta N Ta N Sr Sr Pd Pd Pd Pd Sr Sr Pd Pd Pd Pd Sr Sr Pd Pd Pd Pd Sr Sr Pd Pd Pd Pd Sr Sr Pd Pd Pd Pd Sr Sr Pd Pd Pd Pd Sr Sr Pd Pd Pd Pd Sr Sr Pd Pd Pd Pd Sr Sr Pd Pd Pd Pd Sr Sr Pd Pd Pd Pd", "substrate_atoms": 90, "positions_from_the_learned_potential_A": [[-4.22, 4.71, 7.38], [2.64, 8.43, 7.97], [-0.0, 6.19, 8.26], [-2.0, 6.37, 8.16], [0.02, 9.72, 8.63], [0.99, 7.75, 9.18], [-4.18, 3.25, 9.75], [2.59, 6.77, 10.28], [-5.2, 4.75, 10.67], [0.56, 10.08, 10.68], [0.0, 8.03, 11.08], [1.01, 6.21, 11.64], [-1.58, 7.04, 12.17], [-0.0, 10.55, 12.72], [2.6, 8.51, 13.13], [0.56, 8.51, 13.13], [-0.0, 6.47, 13.53], [-4.18, 4.63, 14.08], [-1.59, 5.46, 14.62], [0.01, 8.98, 15.18], [2.6, 6.94, 15.58], [0.58, 6.93, 15.59], [-5.2, 4.88, 15.98], [-4.21, 3.07, 16.57], [1.0, 9.26, 17.08], [0.01, 7.35, 17.64], [-2.62, 5.44, 18.04], [-4.61, 5.35, 17.99], [2.57, 8.67, 18.47], [-1.63, 6.92, 18.96], [6.16, 4.71, 7.38], [-2.56, 8.43, 7.97], [-5.2, 6.19, 8.26], [0.6, 1.02, 8.16], [2.62, 4.36, 8.63], [-4.2, 7.75, 9.18], [-1.59, 8.6, 9.75], [-2.6, 6.77, 10.28], [5.18, 4.75, 10.67], [3.16, 4.73, 10.68], [2.6, 2.68, 11.08], [-4.18, 6.21, 11.64], [1.01, 1.68, 12.17], [2.6, 5.2, 12.72], [-2.6, 8.51, 13.13], [3.15, 3.15, 13.13], [-5.2, 6.46, 13.53], [6.21, 4.62, 14.07], [-6.78, 5.46, 14.62], [2.58, 3.63, 15.16], [-2.61, 6.93, 15.57], [-4.64, 6.93, 15.56], [5.19, 4.89, 15.97], [-1.56, 8.41, 16.5], [3.59, 3.89, 17.01], [2.55, 1.97, 17.6], [-0.06, 0.05, 18.0], [5.73, 5.32, 18.06], [-2.59, 8.56, 18.32], [0.83, 1.64, 18.9], [0.97, 4.71, 7.38], [0.04, 3.07, 7.97], [5.19, 6.19, 8.26], [3.2, 6.37, 8.16], [-2.57, 4.36, 8.63], [-1.61, 2.4, 9.18], [1.01, 3.25, 9.75], [-0.0, 1.42, 10.28], [-0.01, 4.75, 10.67], [-2.04, 4.73, 10.68], [-2.59, 2.68, 11.08], [6.21, 6.21, 11.64], [3.61, 7.04, 12.17], [-2.6, 5.2, 12.72], [0.0, 3.15, 13.13], [-2.04, 3.15, 13.13], [5.19, 6.46, 13.53], [1.01, 4.63, 14.07], [3.6, 5.46, 14.62], [-2.61, 3.63, 15.17], [-0.02, 1.57, 15.57], [-2.04, 1.59, 15.56], [-0.0, 4.89, 15.96], [0.98, 3.06, 16.53], [-1.62, 3.93, 17.03], [-2.64, 1.98, 17.59], [2.62, 5.41, 18.06], [0.59, 5.35, 18.0], [-0.09, 3.33, 18.37], [3.57, 6.94, 18.92], [0.53, 8.35, 32.94], [-2.04, 5.67, 32.94], [3.14, 4.33, 32.51], [3.14, 7.01, 32.51], [1.08, 5.67, 31.43], [-2.58, 8.34, 31.44], [4.16, 5.67, 29.89], [2.12, 2.99, 29.89], [-0.75, 7.01, 29.99], [-0.75, 4.33, 29.99], [-2.67, 2.99, 28.53], [1.16, 5.67, 28.52], [0.24, 2.99, 27.14], [-1.75, 5.66, 27.14], [3.14, 4.33, 27.14], [3.14, 7.0, 27.14], [1.19, 5.67, 25.72], [-2.7, 2.99, 25.72], [4.27, 5.72, 24.28], [2.13, 8.29, 24.21], [-0.82, 7.02, 24.37], [-0.78, 4.32, 24.31], [-2.64, 2.92, 22.82], [0.98, 5.8, 22.9], [0.15, 8.45, 21.2], [-1.86, 5.85, 21.35], [2.98, 4.41, 22.05], [2.82, 7.07, 21.16], [0.98, 5.23, 20.25], [-2.48, 3.35, 19.97], [0.53, 2.99, 32.94], [5.75, 5.67, 32.94], [-4.65, 4.33, 32.51], [-4.65, 7.01, 32.51], [-6.71, 5.67, 31.43], [-2.58, 2.99, 31.44], [-3.63, 5.67, 29.89], [2.12, 8.34, 29.89], [-0.75, 1.65, 29.99], [-0.75, 9.68, 29.99], [-2.67, 8.34, 28.53], [-6.63, 5.67, 28.52], [0.24, 8.34, 27.14], [6.04, 5.66, 27.14], [-4.65, 4.33, 27.14], [-4.65, 7.0, 27.14], [-6.6, 5.67, 25.72], [-2.7, 8.34, 25.72], [-3.62, 5.63, 24.33], [2.14, 3.0, 24.46], [-0.73, 1.63, 24.35], [-0.74, 9.68, 24.32], [-2.65, 8.43, 22.92], [-6.56, 5.53, 22.97], [0.22, 2.69, 21.62], [5.33, 5.71, 20.69], [-4.51, 4.28, 21.54], [-4.63, 7.01, 21.81], [-6.26, 5.54, 20.22], [3.12, 3.34, 19.78]], "relaxed_positions_A": [[-4.22, 4.71, 7.38], [2.64, 8.43, 7.97], [-0.0, 6.19, 8.26], [-2.0, 6.37, 8.16], [0.02, 9.72, 8.63], [0.99, 7.75, 9.18], [-4.18, 3.25, 9.75], [2.59, 6.77, 10.28], [-5.2, 4.75, 10.67], [0.56, 10.08, 10.68], [0.0, 8.03, 11.08], [1.01, 6.21, 11.64], [-1.58, 7.04, 12.17], [0.0, 10.55, 12.72], [2.6, 8.51, 13.13], [0.56, 8.51, 13.13], [-0.0, 6.46, 13.54], [-4.18, 4.63, 14.08], [-1.58, 5.45, 14.61], [0.01, 8.97, 15.18], [2.6, 6.95, 15.57], [0.56, 6.93, 15.57], [-5.2, 4.87, 15.99], [-4.18, 3.06, 16.55], [1.02, 9.24, 17.08], [0.01, 7.35, 17.65], [-2.61, 5.4, 18.0], [-4.61, 5.36, 17.97], [2.61, 8.66, 18.5], [-1.63, 6.9, 18.93], [6.16, 4.71, 7.38], [-2.56, 8.43, 7.97], [-5.2, 6.19, 8.26], [0.6, 1.02, 8.16], [2.62, 4.36, 8.63], [-4.2, 7.75, 9.18], [-1.59, 8.6, 9.75], [-2.6, 6.77, 10.28], [5.18, 4.75, 10.67], [3.16, 4.73, 10.68], [2.6, 2.68, 11.08], [-4.18, 6.21, 11.64], [1.01, 1.68, 12.17], [2.6, 5.2, 12.72], [-2.6, 8.51, 13.13], [3.15, 3.15, 13.13], [-5.2, 6.46, 13.53], [6.22, 4.63, 14.08], [-6.78, 5.45, 14.61], [2.59, 3.62, 15.16], [-2.6, 6.94, 15.56], [-4.64, 6.92, 15.55], [5.2, 4.88, 15.97], [-1.56, 8.41, 16.51], [3.61, 3.89, 16.98], [2.56, 1.97, 17.6], [-0.04, 0.04, 17.97], [5.73, 5.32, 18.02], [-2.59, 8.56, 18.34], [0.86, 1.62, 18.84], [0.97, 4.71, 7.38], [0.04, 3.07, 7.97], [5.19, 6.19, 8.26], [3.2, 6.37, 8.16], [-2.57, 4.36, 8.63], [-1.61, 2.4, 9.18], [1.01, 3.25, 9.75], [-0.0, 1.42, 10.28], [-0.01, 4.75, 10.67], [-2.04, 4.73, 10.68], [-2.59, 2.68, 11.08], [6.21, 6.21, 11.64], [3.61, 7.04, 12.17], [-2.6, 5.2, 12.72], [0.0, 3.15, 13.13], [-2.04, 3.15, 13.13], [5.19, 6.46, 13.53], [1.02, 4.63, 14.07], [3.61, 5.45, 14.61], [-2.6, 3.62, 15.17], [-0.01, 1.58, 15.56], [-2.05, 1.58, 15.55], [0.01, 4.89, 15.97], [1.01, 3.06, 16.52], [-1.59, 3.92, 17.01], [-2.62, 2.0, 17.6], [2.62, 5.41, 18.02], [0.59, 5.34, 18.0], [-0.07, 3.31, 18.37], [3.6, 6.92, 18.88], [0.53, 8.37, 32.97], [-2.04, 5.7, 32.98], [3.14, 4.36, 32.55], [3.14, 7.03, 32.55], [1.08, 5.7, 31.46], [-2.58, 8.37, 31.47], [4.15, 5.69, 29.92], [2.12, 3.02, 29.92], [-0.76, 7.03, 30.02], [-0.75, 4.36, 30.02], [-2.67, 3.02, 28.56], [1.16, 5.69, 28.56], [0.24, 3.02, 27.17], [-1.75, 5.69, 27.17], [3.14, 4.35, 27.17], [3.14, 7.03, 27.17], [1.19, 5.69, 25.76], [-2.7, 3.02, 25.76], [4.26, 5.75, 24.29], [2.11, 8.31, 24.21], [-0.81, 7.04, 24.39], [-0.79, 4.35, 24.34], [-2.63, 2.96, 22.85], [0.97, 5.79, 22.91], [0.17, 8.51, 21.21], [-1.87, 5.88, 21.36], [2.99, 4.46, 22.02], [2.82, 7.09, 21.18], [0.98, 5.33, 20.21], [-2.49, 3.38, 20.0], [0.53, 3.02, 32.97], [5.74, 5.7, 32.98], [-4.65, 4.36, 32.55], [-4.65, 7.03, 32.55], [-6.71, 5.7, 31.46], [-2.58, 3.02, 31.47], [-3.64, 5.69, 29.92], [2.12, 8.37, 29.92], [-0.76, 1.68, 30.02], [-0.75, 9.71, 30.02], [-2.67, 8.37, 28.56], [-6.63, 5.69, 28.56], [0.24, 8.37, 27.17], [6.04, 5.69, 27.17], [-4.65, 4.35, 27.17], [-4.65, 7.03, 27.17], [-6.6, 5.69, 25.76], [-2.7, 8.37, 25.76], [-3.63, 5.66, 24.36], [2.14, 3.04, 24.47], [-0.74, 1.67, 24.39], [-0.73, 9.7, 24.38], [-2.62, 8.47, 22.96], [-6.58, 5.59, 23.0], [0.23, 2.75, 21.65], [5.34, 5.75, 20.69], [-4.54, 4.32, 21.59], [-4.61, 7.06, 21.85], [-6.24, 5.6, 20.23], [3.11, 3.36, 19.77]], "largest_force_eV_per_A": 0.045}, "notes_on_the_results": {"warnings": ["The joined cell has rearranged, moving an atom of Pd in SrPd₂ by 2.0 Å, and another search could end elsewhere."]}, "run_times": ["structure search with the learned potential PET-MAD and D3 (150 atoms): 361 s on 16 vCPUs (AMD EPYC).", "r²SCAN+rVV10 relaxation of a slab in our DFT code, 5 runs (60 to 150 atoms): 67 to 445 s each on 16 vCPUs (AMD EPYC).", "r²SCAN+rVV10 single point of a slab in our DFT code, 7 runs (60 to 150 atoms): 46 to 426 s each on 16 vCPUs (AMD EPYC).", "r²SCAN+rVV10 relaxation of a slab in our DFT code, 2 runs (60 atoms): 138 to 226 s each on 16 vCPUs (AMD EPYC)."]}